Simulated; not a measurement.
{"formula": "Hf2NiAl8", "space_group": "P4/mmm", "property": "relaxed structure and formation energy", "method": {"name": "r²SCAN", "program": "dft", "known_error": "On alloys and other crystals with few anions or none in our tests, it missed measured formation enthalpies by 0.05 eV per atom and volumes by 1.5% on average. Its competing phases and elements may have used one too. Put on one zero, their energies agreed within 0.13 meV per atom in nine of ten, but about one magnetic run in fifty ended in another state."}, "notes": ["A learned potential took the relaxation's first steps, and DFT finished it. No distortion of lower symmetry was looked for, except any that an order of spins or orbitals brings, so the crystal may be unstable against one.", "The values with spin–orbit coupling rest on a further run, with no atom moved. All the others leave it out.", "The hull is built from a list of measured and predicted phases of these elements, in the same method. Most of those were relaxed by a learned potential and then loosely by DFT, which in a few left the potential's cell as it was.", "In our tests the cohesive energies of 22 transition metals missed by 0.4 eV per atom on average, and a compound carries its elements' errors in proportion.", "The states at the Fermi level are averaged over about 0.1 eV.", "A label such as Al1 counts that element's sites, in the structure's order.", "The formation energy is relative to hcp Hf, ferromagnetic fcc Ni and fcc Al.", "Our list of phases has no other structure of this formula, so none was compared."], "values": {"formation_energy_eV_per_atom": -0.44, "energy_above_hull_meV_per_atom": 26, "cohesive_energy_eV_per_atom": 4.63, "band_gap_eV": 0.0, "states_at_fermi_level_per_eV_per_atom": 0.37, "unenhanced_sommerfeld_coefficient_mJ_per_K2_per_mol_of_atoms": 0.88, "density_g_per_cm3": 5.88, "volume_Å3_per_atom": 16.21, "magnetic_order": "none", "formation_energy_with_spin_orbit_eV_per_atom": -0.439, "band_gap_with_spin_orbit_eV": 0.0, "states_at_fermi_level_with_spin_orbit_per_eV_per_atom": 0.37, "dimensions_of_bonding": 3, "is_polar": false, "nearest_neighbours_Å": {"Ni–Al": 2.43, "Al–Al": 2.64, "Hf–Al": 2.85}, "neighbours": {"Hf": "12 Al (4 at 2.85 and 8 at 2.89 Å) [cuboctahedron]", "Ni": "8 Al at 2.43 Å [cube]", "Al1": "4 Hf at 2.85 Å and 8 Al (4 at 2.89 and 4 at 2.90 Å) [cuboctahedron]", "Al2": "8 Al (4 at 2.84 and 4 at 2.90 Å) and 4 Hf at 2.89 Å [cuboctahedron]", "Al3": "2 Ni at 2.43 Å, 7 Al (1 at 2.64, 2 at 2.84 and 4 at 2.89 Å) and 2 Hf at 2.89 Å"}, "shortest_distances_of_other_pairs_Å": {"Hf–Ni": 3.37, "Hf–Hf": 3.98}, "lowest_mixture_of_other_formulas": [{"formula": "HfAl3", "space_group": "I4/mmm", "share_of_atoms": 0.727, "formation_energy_eV_per_atom": -0.439, "structure_is_from": "the Materials Project"}, {"formula": "Ni2Al3", "space_group": "P-3m1", "share_of_atoms": 0.151, "formation_energy_eV_per_atom": -0.64, "structure_is_from": "the Materials Project"}, {"formula": "NiAl3", "space_group": "Pnma", "share_of_atoms": 0.121, "formation_energy_eV_per_atom": -0.412, "structure_is_from": "the Materials Project"}], "energy_above_that_mixture_meV_per_atom": 26}, "structure": {"cell": {"a": 4.08, "c": 10.712}, "sites": [["Hf", "2g", 0, 0, 0.3144], ["Ni", "1a", 0, 0, 0], ["Al", "2e", 0, 0.5, 0.5], ["Al", "2h", 0.5, 0.5, 0.3075], ["Al", "4i", 0, 0.5, 0.1231]], "relaxed_in": "r²SCAN", "before_relaxation": {"source": "a calculated one from the Alexandria database", "space_group": "P4/mmm", "cell": {"a": 4.127, "c": 10.708}, "sites": [["Hf", "2g", 0, 0, 0.3135], ["Ni", "1a", 0, 0, 0], ["Al", "2e", 0, 0.5, 0.5], ["Al", "2h", 0.5, 0.5, 0.3079], ["Al", "4i", 0, 0.5, 0.1237]]}}, "notes_on_the_results": {"notes": ["The relaxed crystal is itself among the listed phases, one from Alexandria.", "No lower state came from starting with parallel or opposed spins."]}, "run_times": {"relaxation_and_ground_state": ["The learned potential PET-OMat, first guess at the structure, which DFT may not use (11 atoms): 7 s on 4 vCPUs (Intel Xeon).", "r²SCAN single point, 8 runs (11 atoms): from 7 s (196 k-points, light settings) to 16 s (196 k-points, spin-polarised, light settings) on 4 vCPUs (AMD EPYC), summing to 1.7 min.", "r²SCAN single point, 4 runs (22 atoms, spin-polarised, light settings): from 15 s (100 k-points) to 16 s (108 k-points) on 16 vCPUs (AMD EPYC), summing to 62 s.", "r²SCAN relaxation (11 atoms, 256 k-points, 5 steps): 5 s on 16 vCPUs (AMD EPYC).", "r²SCAN single point with band energies (11 atoms, 256 k-points, bands at 126 k-points): 9 s on 16 vCPUs (AMD EPYC).", "r²SCAN single point with density of states (11 atoms, 147 k-points, 1,176-point k-mesh for the density of states): 9 s on 16 vCPUs (AMD EPYC).", "r²SCAN+SOC single point with density of states (11 atoms, 147 k-points, 1,176-point k-mesh for the density of states): 22 s on 16 vCPUs (AMD EPYC).", "Together these used 36 vCPU-minutes."]}}